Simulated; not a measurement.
{"formula": "Cs2BaInBr5", "space_group": "Cmc2_1", "property": "electric field gradients and quadrupole couplings", "method": {"name": "r²SCAN+rVV10", "program": "dft", "known_error": "In our tests on 74 crystals, 83 quadrupole couplings of various elements lay typically 10% from the measured ones, and within 25% four times in five, though small ones can be far off."}, "notes": ["The gradients are for atoms at rest. Vzz is the tensor's principal value of largest size. A coupling is the size of eQVzz/h, for the isotope's tabulated quadrupole moment Q (Stone, IAEA, INDC(NDS)-0833, 2021). A site's number counts its element's sites in the structure's order.", "Spin–orbit coupling is left out, which can move the gradients at and beside In. In our tests it moved some heavy elements' by next to nothing, and Bi's in Bi₂Se₃ by over half.", "The remaining notes are on the crystal's structure and ground state.", "The gap of a halide in r²SCAN+rVV10 is typically 25 to 35% too narrow, by our tests."], "caution": "The crystal's structure or ground state is in some doubt; see the notes after the results.", "structure": {"cell": {"a": 4.825, "b": 23.414, "c": 13.002}, "sites": [["Cs", "4a", 0, 0.1132, 0], ["Cs", "4a", 0, 0.1165, 0.422], ["Ba", "4a", 0, 0.2252, 0.713], ["In", "4a", 0, 0.492, 0.2029], ["Br", "4a", 0, 0.0879, 0.7126], ["Br", "4a", 0, 0.2903, 0.0533], ["Br", "4a", 0, 0.2901, 0.373], ["Br", "4a", 0, 0.3599, 0.712], ["Br", "4a", 0, 0.5015, 0.9292]], "relaxed_in": "r²SCAN+rVV10", "starting_structure": "a calculated one from the Alexandria database"}, "values": {"sites": {"Cs1": {"Vzz_1e21_V_per_m2": 3.45, "asymmetry": 0.32, "isotope": "133Cs", "quadrupole_coupling_size_MHz": 0.286, "highest_NQR_line_MHz": 0.061}, "Cs2": {"Vzz_1e21_V_per_m2": 1.71, "asymmetry": 0.63, "isotope": "133Cs", "quadrupole_coupling_size_MHz": 0.142, "highest_NQR_line_MHz": 0.029}, "Ba": {"Vzz_1e21_V_per_m2": 4.24, "asymmetry": 0.66, "isotope": "137Ba", "quadrupole_coupling_size_MHz": 24.2, "highest_NQR_line_MHz": 12.9}, "In": {"Vzz_1e21_V_per_m2": -5.79, "asymmetry": 0.04, "isotope": "115In", "quadrupole_coupling_size_MHz": 108, "highest_NQR_line_MHz": 18.0}, "Br1": {"Vzz_1e21_V_per_m2": -7.52, "asymmetry": 0.32, "Vzz_axis": "along c", "isotope": "79Br", "quadrupole_coupling_size_MHz": 56.2, "highest_NQR_line_MHz": 28.6}, "Br2": {"Vzz_1e21_V_per_m2": -4.54, "asymmetry": 0.17, "Vzz_axis": "at 69° to its shortest bond (to Ba)", "isotope": "79Br", "quadrupole_coupling_size_MHz": 33.9, "highest_NQR_line_MHz": 17.0}, "Br3": {"Vzz_1e21_V_per_m2": -4.64, "asymmetry": 0.16, "Vzz_axis": "at 69° to its shortest bond (to Ba)", "isotope": "79Br", "quadrupole_coupling_size_MHz": 34.7, "highest_NQR_line_MHz": 17.4}, "Br4": {"Vzz_1e21_V_per_m2": 1.79, "asymmetry": 0.58, "Vzz_axis": "along its bonds to Ba and In", "isotope": "79Br", "quadrupole_coupling_size_MHz": 13.4, "highest_NQR_line_MHz": 7.06}, "Br5": {"Vzz_1e21_V_per_m2": 9.29, "asymmetry": 0.06, "Vzz_axis": "along c (towards a neighbouring In)", "isotope": "79Br", "quadrupole_coupling_size_MHz": 69.3, "highest_NQR_line_MHz": 34.7}}}, "ground_state": {"method": "r²SCAN+rVV10", "program": "dft", "energy_above_hull_meV_per_atom": 69, "magnetic_order": "none"}, "notes_on_the_results": {"notes": ["By Löwdin's projections, Br1's p orbital along the axis of Vzz holds 1.85 electrons, and the two across it 1.76 each on average; Br3's p orbital along the axis of Vzz holds 1.85 electrons, and the two across it 1.80 each on average; Br5's p orbital along the axis of Vzz holds 1.73 electrons, and the two across it 1.83 each on average. These counts move charge from anions to cations, so they compare only between sites with like neighbours, and to about 0.03 electron. In our tests an imbalance of under 0.2 electron followed the gradient poorly.", "The remaining notes are on the crystal's structure and ground state.", "The crystal's relaxation moved far from the starting structure."]}, "run_times": {"this_property": ["r²SCAN+rVV10 single point with electric field gradients (18 atoms, 81 k-points): 18 s on 16 vCPUs (Intel Xeon).", "r²SCAN+rVV10 single point (18 atoms, 81 k-points): 18 s on 16 vCPUs (AMD EPYC).", "Together these used 9.6 vCPU-minutes."]}}